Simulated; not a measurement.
{"formula": "Mn2OF3", "space_group": "Pnma", "property": "refractive index and optical absorption", "method": {"name": "r²SCAN+U by independent particles, moved to HSE06's gap, without excitons, local fields, phonons or spin–orbit coupling", "program": "dft", "known_error": "We have no test on magnets, and in our tests on 54 other crystals with direct gaps over 1.2 eV, it missed the refractive index measured below the gap by 3% on average."}, "notes": ["In a magnet one shift for all transitions is crude, and those within an ion's own shell, which colour many such crystals, are missing.", "The onsets share the error of HSE06's gap. In our tests on 44 magnetic insulators of 3d metals, HSE06 missed the measured gap, mostly an edge of absorption, by 0.7 eV on average, and was usually too wide.", "Coordinates of k are in the reciprocal axes of the conventional cell.", "The remaining notes are on the crystal's structure and ground state.", "In our tests on five chlorides and bromides, the gap in r²SCAN with a U was up to 1.5 eV too narrow. We have tested no fluoride, whose gap may be several eV too narrow.", "r²SCAN+U can choose the wrong magnetic order, or give one to a crystal that really has none."], "caution": "The crystal's structure or ground state is in some doubt; see the notes after the results.", "structure": {"cell": {"a": 10.299, "b": 6.07, "c": 5.033}, "sites": [["Mn", "4a", 0, 0, 0], ["Mn", "4c", 0.2347, 0.25, 0.4774], ["O", "4c", 0.4265, 0.25, 0.3424], ["F", "4c", 0.0874, 0.25, 0.7519], ["F", "8d", 0.1623, 0.0104, 0.2145]], "relaxed_in": "r²SCAN+U (U = 1.7 eV on Mn)", "starting_structure": "a calculated one from the Materials Project"}, "values": {"refractive_index_at_long_wavelengths": 1.75, "electronic_permittivity": 3.05, "refractive_index_at_589_nm": 1.84, "refractive_index_at_589_nm_by_polarisation": {"along a": 1.81, "along b": 2.06, "along c": 1.63}, "birefringence_at_long_wavelengths": 0.313, "birefringence_at_589_nm": 0.434, "abbe_number": 6.6, "onset_of_direct_absorption_at_1_per_μm_eV": 2.77, "onset_above_band_gap_eV": 0.11, "onset_of_direct_absorption_at_10_per_μm_eV": 2.92, "direct_absorption_at_589_nm_per_μm": 0, "efficiency_of_an_ideal_solar_cell_0.5_μm_thick_by_direct_absorption_percent": 7.1}, "ground_state": {"method": "r²SCAN+U", "program": "dft", "energy_above_hull_meV_per_atom": 57, "magnetic_order": "antiferromagnetic"}, "notes_on_the_results": {"notes": ["Every transition is moved up by 1.32 eV, which makes the least direct gap 2.76 eV, as in HSE06. The band gap in HSE06 is 2.66 eV, and without phonons nothing is absorbed between the two.", "The transition across r²SCAN+U's least direct gap, at the zone-boundary point k = (0, 0, 0.5), is forbidden or nearly so: its Kane energy 2|p|²/m is under 0.01 eV. No transition at that point up to 3.0 eV higher has a mean Kane energy of 1 eV.", "Some polarisation reaches 1 per μm at 2.76 eV, and at 2.88 eV all of them do, a spread of 0.12 eV. By axis, it is first reached at 2.86 eV along a, 2.76 eV along b and 2.88 eV along c.", "Up to 10 eV, the mean ε₂, smoothed by 0.1 eV, has 8 peaks, of which the lowest in energy and the most prominent are 1.5 at 3.0 eV, 3.0 at 3.7 eV, 2.3 at 7.6 eV and 2.0 at 9.0 eV.", "Sunlight (AM1.5G) offers 4.4 mA/cm² above the band gap of 2.66 eV, of which a film 500 nm thick on a mirror, with no reflection at its front, absorbs 3.3 by direct transitions. With only the radiative loss of a perfect absorber with that gap, a film's efficiency would be 7.1%.", "The remaining notes are on the crystal's structure and ground state.", "Another structure of this formula, one from the Materials Project in space group Imma, lies 26 meV per atom below the crystal."]}, "run_times": {"this_property": ["HSE06 single point with band energies (24 atoms, 24 k-points, bands at 5 k-points, spin-polarised): 75 s on 16 vCPUs (AMD EPYC).", "r²SCAN+U single point with independent-particle optics (24 atoms, 120 k-points, 60-point k-mesh for the optics, 223 bands, k·p interpolation between the k-points, spin-polarised): 87 s on 16 vCPUs (Intel Xeon).", "r²SCAN+U single point with independent-particle optics (24 atoms, 120 k-points, 1 k-point for the optics, 71 empty bands, spin-polarised): 55 s on 16 vCPUs (AMD EPYC).", "Together these used 58 vCPU-minutes."]}}